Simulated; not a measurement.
{"formula": "LaY2Se4", "space_group": "Cmcm", "property": "relaxed structure and formation energy", "method": {"name": "r²SCAN+rVV10", "program": "dft"}, "notes": ["A learned potential took the relaxation's first steps, and DFT finished it. No distortion of lower symmetry was looked for, except any that an order of spins or orbitals brings, so the crystal may be unstable against one.", "The hull is built from a list of measured and predicted phases of these elements, in the same method. Most of those were relaxed by a learned potential and then loosely by DFT, which in a few left the potential's cell as it was.", "In our tests the cohesive energies of 22 transition metals missed by 0.4 eV per atom on average, and a compound carries its elements' errors in proportion.", "The states at the Fermi level are averaged over about 0.1 eV.", "A label such as Se1 counts that element's sites, in the structure's order.", "The formation energy is relative to double hcp La, hcp Y (ferromagnetic in r²SCAN+rVV10, unlike the real metal; the moments lower that metal by about 40 meV per Y atom) and trigonal Se.", "Our list of phases has no other structure of this formula, so none was compared."], "structure": {"cell": {"a": 4.065, "b": 13.415, "c": 13.788}, "sites": [["La", "4c", 0, 0.1202, 0.25], ["Y", "8f", 0, 0.3687, 0.066], ["Se", "4a", 0, 0, 0], ["Se", "4c", 0, 0.4558, 0.25], ["Se", "8f", 0, 0.2726, 0.6198]], "relaxed_in": "r²SCAN+rVV10", "before_relaxation": {"source": "a calculated one from the Alexandria database", "space_group": "Cmcm", "cell": {"a": 4.088, "b": 13.508, "c": 13.899}, "sites": [["La", "4c", 0, 0.1213, 0.25], ["Y", "8f", 0, 0.3691, 0.0659], ["Se", "4a", 0, 0, 0], ["Se", "4c", 0, 0.4576, 0.25], ["Se", "8f", 0, 0.2727, 0.6201]]}}, "values": {"formation_energy_eV_per_atom": -2.24, "energy_above_hull_meV_per_atom": 1, "cohesive_energy_eV_per_atom": 5.63, "band_gap_eV": 0.0, "states_at_fermi_level_per_eV_per_atom": 0.29, "unenhanced_sommerfeld_coefficient_mJ_per_K2_per_mol_of_atoms": 0.68, "density_g_per_cm3": 5.59, "volume_Å3_per_atom": 26.85, "magnetic_order": "none", "dimensions_of_bonding": 3, "is_polar": false, "nearest_neighbours_Å": {"Y–Se": 2.79, "La–Se": 3.0}, "neighbours": {"La": "8 Se (2 at 3.00, 4 at 3.07 and 2 at 3.81 Å) [1 more Se at 4.50 Å]", "Y": "6 Se at 2.79 to 2.88 Å [YSe₆ octahedron, angles 86 to 92°]", "Se1": "4 Y at 2.84 Å and 2 La at 3.81 Å", "Se2": "2 Y at 2.79 Å and 2 La at 3.00 Å", "Se3": "3 Y (1 at 2.87 and 2 at 2.88 Å) and 2 La at 3.07 Å"}, "shortest_distances_of_other_pairs_Å": {"Y–Y": 3.96}, "lowest_mixture_of_other_formulas": [{"formula": "Y5Se6", "space_group": "C2/m", "share_of_atoms": 0.524, "formation_energy_eV_per_atom": -2.163, "structure_is_from": "Alexandria"}, {"formula": "La3YSe6", "space_group": "Pnnm", "share_of_atoms": 0.476, "formation_energy_eV_per_atom": -2.327, "structure_is_by_analogy": true}], "energy_above_that_mixture_meV_per_atom": 1}, "notes_on_the_results": {"notes": ["Through its 8 Se, La shares faces with 2 La, edges with 10 Y, and corners with 2 La and 4 Y. Through its 6 Se, Y shares edges with 5 La and 5 Y, and corners with 2 La and 3 Y (Y–Se–Y 131 to 180°).", "The relaxed crystal is itself among the listed phases, one from Alexandria.", "No lower state came from starting with parallel or opposed spins.", "Its electrons could fill whole bands, but these overlap the next by at least 1.82 eV."], "on_the_method": {"known_error": "On compounds with a large volume per atom in our tests, it missed measured formation enthalpies by 0.06 eV per atom and volumes by 1.7% on average. Its competing phases and elements may have used any of our builds. Put on one zero, their energies agreed within 0.13 meV per atom in nine of ten, but about one magnetic run in fifty ended in another state."}}, "run_times": {"relaxation_and_ground_state": ["The learned potential PET-MAD, first guess at the structure, which DFT may not use (14 atoms): 14 s on 4 vCPUs (AMD EPYC).", "r²SCAN+rVV10 single point, 2 runs (14 atoms): 20 s (96 k-points, light settings) and 24 s (24 k-points, spin-polarised) on 4 vCPUs (AMD EPYC).", "r²SCAN+rVV10 single point, 9 runs: from 12 s (14 atoms, 96 k-points, spin-polarised, light settings) to 30 s (28 atoms, 48 k-points, spin-polarised, light settings) on 16 vCPUs (AMD EPYC), summing to 2.9 min.", "r²SCAN+rVV10 relaxation (14 atoms, 96 k-points, 5 steps): 17 s on 16 vCPUs (AMD EPYC).", "r²SCAN+rVV10 single point with band energies (14 atoms, 180 k-points, bands at 124 k-points): 22 s on 16 vCPUs (AMD EPYC).", "Together these used 61 vCPU-minutes."]}}